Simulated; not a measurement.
{"formula": "Na3Lu(CO3)3", "space_group": "Ama2", "property": "band gap", "method": {"name": "HSE06, without phonons or spin–orbit coupling, but for the values that name the coupling", "program": "dft"}, "notes": ["Whether the gap is direct is left open, since the calculated cell is nearly 2 copies of a smaller one, whose bands it folds together."], "values": {"band_gap_eV": 6.93, "gap_type": null, "least_direct_gap_eV": null, "band_gap_with_spin_orbit_eV": 6.92}, "structure": {"cell": {"a": 9.78, "b": 10.816, "c": 6.956}, "sites": [["Na", "4a", 0, 0, 0], ["Na", "4b", 0.25, 0.0196, 0.3129], ["Na", "4b", 0.25, 0.298, 0.4268], ["Lu", "4b", 0.25, 0.2277, 0.9253], ["C", "4b", 0.25, 0.0137, 0.7012], ["C", "8c", 0.0018, 0.2907, 0.7532], ["O", "4b", 0.25, 0.0138, 0.8895], ["O", "4b", 0.25, 0.1199, 0.6192], ["O", "4b", 0.25, 0.4125, 0.1073], ["O", "8c", 0.0149, 0.1876, 0.8398], ["O", "8c", 0.1103, 0.358, 0.734], ["O", "8c", 0.1144, 0.1712, 0.1916]], "relaxed_in": "r²SCAN", "starting_structure": "a guess, made by putting other elements into another crystal's structure, and relaxing or resizing it with learned potentials"}, "ground_state": {"method": "r²SCAN", "program": "dft", "energy_above_hull_meV_per_atom": 0, "band_gap_eV": 5.69, "magnetic_order": "none"}, "notes_on_the_results": {"notes": ["The gap with spin–orbit coupling is HSE06's, less the 0.01 eV that the coupling takes from the gap in r²SCAN on this structure."], "on_the_method": {"known_error": "In our tests on 19 crystals other than halides to which it gave over 6 eV, HSE06 missed the measured gap, mostly an edge of absorption, by 0.65 eV on average, and was usually too narrow."}}, "run_times": {"this_property": ["HSE06 single point with band energies (32 atoms, 18 k-points, bands at 5 k-points): 60 s on 16 vCPUs (Intel Xeon).", "r²SCAN+SOC single point with band energies (32 atoms, 32 k-points, with a search for the band edges over many further k-points): 3.3 min on 16 vCPUs (Intel Xeon).", "Together these used 69 vCPU-minutes.", "Of these, the runs added for a study of the band edges with spin–orbit coupling (methods run: r²SCAN+SOC) used 53 vCPU-minutes.", "A calculation may also rest on runs that weren't added for it."]}}